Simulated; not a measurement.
{"formula": "Sr4SnI4", "space_group": "C2/m", "property": "refractive index and optical absorption", "method": {"name": "r²SCAN+rVV10 by independent particles, moved to HSE06's gap, without excitons, local fields, phonons or spin–orbit coupling", "program": "dft", "known_error": "In our tests on 54 crystals with direct gaps over 1.2 eV, it missed the refractive index measured below the gap by 3% on average, while Abbe numbers were about a quarter too high, and absorption near the edge was often only half the measured."}, "notes": ["If p, d or f levels of I form a band edge, spin–orbit coupling mixes them, which can brighten a weak or forbidden transition, though not one that parity forbids, and can shrink the spread between polarisations.", "Coordinates of k are in the reciprocal axes of the conventional cell."], "caution": "The crystal's structure or ground state is in some doubt; see the notes after the results.", "values": {"refractive_index_at_long_wavelengths": 2.47, "electronic_permittivity": 6.12, "refractive_index_at_589_nm": 2.83, "refractive_index_at_589_nm_by_polarisation": {"along b": 2.58, "at 7° from c": 2.82, "nearly perpendicular to the bc plane": 3.1}, "birefringence_at_long_wavelengths": 0.187, "birefringence_at_589_nm": 0.52, "abbe_number": null, "onset_of_direct_absorption_at_1_per_μm_eV": 0.82, "onset_above_band_gap_eV": 0.12, "onset_of_direct_absorption_at_10_per_μm_eV": 1.95, "direct_absorption_at_589_nm_per_μm": 18, "efficiency_of_an_ideal_solar_cell_0.5_μm_thick_by_direct_absorption_percent": 19.6}, "structure": {"cell": {"a": 15.753, "b": 4.816, "c": 11.434, "beta": 118.91}, "sites": [["Sr", "4i", 0.1854, 0, 0.285], ["Sr", "4i", 0.4128, 0, 0.0963], ["Sn", "2a", 0, 0, 0], ["I", "4i", 0.195, 0, 0.7931], ["I", "4i", 0.3905, 0, 0.5817]], "relaxed_in": "r²SCAN+rVV10", "starting_structure": "a guess, made by putting other elements into another crystal's structure, and relaxing or resizing it with learned potentials"}, "ground_state": {"method": "r²SCAN+rVV10", "program": "dft", "energy_above_hull_meV_per_atom": 0, "magnetic_order": "none"}, "notes_on_the_results": {"notes": ["Every transition is moved up by 0.28 eV, which makes the least direct gap 0.80 eV, as in HSE06. The band gap in HSE06 is 0.70 eV, and without phonons nothing is absorbed between the two.", "The transition across r²SCAN+rVV10's least direct gap, at the zone-boundary point k = (1, 0, 0), is weak: its Kane energy 2|p|²/m is 0.39 eV, as a mean over polarisations. The first transition at that point whose mean Kane energy is 1 eV or more lies 2.54 eV higher.", "Some polarisation reaches 1 per μm at 0.80 eV, and at 1.57 eV all of them do, a spread of 0.76 eV. The first polarisation lies along b and the last at 30° from a, 90° apart.", "Up to 8 eV, the mean ε₂, smoothed by 0.1 eV, has peaks of 1.2 at 1.0 eV, 5.0 at 2.2 eV, 4.2 at 3.2 eV and 5.8 at 7.1 eV.", "Light of 589 nm lies above the direct gap, so the index there is the real part of a complex one, which we haven't tested and which can change fast with the wavelength. The mean index doesn't rise from 656 nm to 486, where it is 2.86 and 2.23, so it has no Abbe number.", "Sunlight (AM1.5G) offers 60.4 mA/cm² above the band gap of 0.70 eV, of which a film 500 nm thick on a mirror, with no reflection at its front, absorbs 50.3 by direct transitions. With only the radiative loss of a perfect absorber with that gap, a film's efficiency would be 19.6%.", "The onsets share the error of HSE06's gap. In our tests on 27 semiconductors to which it gave under 1 eV, HSE06 missed the measured gap by 0.2 eV on average.", "The remaining notes are on the crystal's structure and ground state.", "In r²SCAN+rVV10, a gap as narrow as this crystal's is often half the real one, or less."]}, "run_times": {"this_property": ["HSE06 single point with band energies (9 atoms, 54 k-points, bands at 3 k-points): 21 s on 32 vCPUs (Intel Xeon).", "r²SCAN+rVV10 single point with independent-particle optics (9 atoms, 108 k-points, 145 bands, k·p interpolation between the k-points): 1.9 min on 4 vCPUs (Intel Xeon).", "r²SCAN+rVV10 single point with independent-particle optics (9 atoms, 108 k-points, 1 k-point for the optics, 37 empty bands): 18 s on 16 vCPUs (AMD EPYC).", "Together these used 24 vCPU-minutes."]}}